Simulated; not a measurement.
{"formula": "BaW2O6(TeO3)", "space_group": "Pnma", "property": "electric field gradients and quadrupole couplings", "method": {"name": "r²SCAN", "program": "dft", "known_error": "In our tests on 74 crystals, 83 quadrupole couplings of various elements lay typically 10% from the measured ones, and within 25% four times in five, though small ones can be far off."}, "notes": ["The gradients are for atoms at rest. Vzz is the tensor's principal value of largest size. A coupling is the size of eQVzz/h, for the isotope's tabulated quadrupole moment Q (Stone, IAEA, INDC(NDS)-0833, 2021). A site's number counts its element's sites in the structure's order.", "Spin–orbit coupling is left out, which can move the gradients at and beside W and Te. In our tests it moved some heavy elements' by next to nothing, and Bi's in Bi₂Se₃ by over half.", "We haven't compared a gradient at W1 and W2 with measurement, so the known error doesn't cover it.", "The remaining notes are on the crystal's structure and ground state.", "In a wide-gap oxide of Ti, V, Nb, Ta, Mo or W, the gap in r²SCAN is typically 0 to 15% below the measured edge of absorption, by our tests.", "With spin–orbit coupling a gap in r²SCAN is usually too narrow, so it needn't be nearer the real one than the gap without."], "caution": "Some of these results are doubtful; see the notes after them.", "structure": {"cell": {"a": 14.033, "b": 5.594, "c": 9.883}, "sites": [["Ba", "4c", 0.1071, 0.25, 0.0579], ["W", "4c", 0.1721, 0.25, 0.4512], ["W", "4c", 0.4796, 0.25, 0.7702], ["Te", "4c", 0.3681, 0.25, 0.2007], ["O", "4c", 0.0694, 0.25, 0.5691], ["O", "4c", 0.2442, 0.25, 0.2749], ["O", "4c", 0.441, 0.25, 0.5984], ["O", "8d", 0.0825, 0.0016, 0.8078], ["O", "8d", 0.087, 0.002, 0.332], ["O", "8d", 0.2348, 0.0094, 0.5209]], "relaxed_in": "r²SCAN", "starting_structure": "a calculated one from the Materials Cloud three-dimensional crystals database, as copied in the data set Massive Atomic Diversity"}, "values": {"sites": {"Ba": {"Vzz_1e21_V_per_m2": -5.79, "asymmetry": 0.81, "isotope": "137Ba", "quadrupole_coupling_size_MHz": 33.0, "highest_NQR_line_MHz": 18.2}, "W1": {"Vzz_1e21_V_per_m2": 12.2, "asymmetry": 0.17}, "W2": {"Vzz_1e21_V_per_m2": 21.2, "asymmetry": 0.61}, "Te": {"Vzz_1e21_V_per_m2": -43.6, "asymmetry": 0.29}, "O1": {"Vzz_1e21_V_per_m2": 5.23, "asymmetry": 0.15, "Vzz_axis": "towards a neighbouring W", "isotope": "17O", "quadrupole_coupling_size_MHz": 3.24, "highest_NQR_line_MHz": 0.967}, "O2": {"Vzz_1e21_V_per_m2": 12.7, "asymmetry": 0.15, "Vzz_axis": "towards a neighbouring Te", "isotope": "17O", "quadrupole_coupling_size_MHz": 7.87, "highest_NQR_line_MHz": 2.35}, "O3": {"Vzz_1e21_V_per_m2": -1.92, "asymmetry": 0.88, "Vzz_axis": "at 35° to its shortest bond (to W)", "isotope": "17O", "quadrupole_coupling_size_MHz": 1.19, "highest_NQR_line_MHz": 0.321}, "O4": {"Vzz_1e21_V_per_m2": 9.91, "asymmetry": 0.28, "Vzz_axis": "towards a neighbouring Te", "isotope": "17O", "quadrupole_coupling_size_MHz": 6.14, "highest_NQR_line_MHz": 1.81}, "O5": {"Vzz_1e21_V_per_m2": 2.86, "asymmetry": 0.29, "Vzz_axis": "at 13° to its shortest bond (to W)", "isotope": "17O", "quadrupole_coupling_size_MHz": 1.77, "highest_NQR_line_MHz": 0.522}, "O6": {"Vzz_1e21_V_per_m2": 3.1, "asymmetry": 0.25, "Vzz_axis": "at 81° to its shortest bond (to W)", "isotope": "17O", "quadrupole_coupling_size_MHz": 1.92, "highest_NQR_line_MHz": 0.569}}}, "ground_state": {"method": "r²SCAN", "program": "dft", "energy_above_hull_meV_per_atom": 0, "magnetic_order": "none"}, "notes_on_the_results": {"notes": ["By Löwdin's projections, O1's p orbital along the axis of Vzz holds 1.56 electrons, and the two across it 1.70 each on average; O2's p orbital along the axis of Vzz holds 1.46 electrons, and the two across it 1.79 each on average; O4's p orbital along the axis of Vzz holds 1.49 electrons, and the two across it 1.77 each on average. These counts move charge from anions to cations, so they compare only between sites with like neighbours, and to about 0.03 electron. In our tests such counts followed large changes of a gradient, but not always those of about 10%.", "Where the asymmetry is near 1, Vzz's sign and axis say little.", "The remaining notes are on the crystal's structure and ground state.", "The ground state's band edges weren't searched for again with spin–orbit coupling, so its gap with that may be too wide."]}, "run_times": {"this_property": ["r²SCAN single point with electric field gradients (52 atoms, 60 k-points): 26 s on 16 vCPUs (AMD EPYC).", "r²SCAN single point (52 atoms, 60 k-points): 47 s on 16 vCPUs (AMD EPYC).", "Together these used 19 vCPU-minutes."]}}